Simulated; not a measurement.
{"formula": "Ti8V2Co", "space_group": "C2/m", "property": "electric field gradients and quadrupole couplings", "method": {"name": "r²SCAN", "program": "dft", "known_error": "In our tests on 74 crystals, none a known magnet or with a U, 83 quadrupole couplings lay typically 10% from the measured ones, but small ones can be far off, and in four salts with nearly degenerate d orbitals Fe's Mössbauer splittings were mostly 1.6 to 3 times too large."}, "notes": ["The gradients are for atoms at rest. Vzz is the tensor's principal value of largest size. A coupling is the size of eQVzz/h, for the isotope's tabulated quadrupole moment Q (Stone, IAEA, INDC(NDS)-0833, 2021). A site's number counts its element's sites in the structure's order.", "The gradients are those of the magnetic state, whose order, uneven filling of the orbitals or slight distortion can give a site a gradient or an asymmetry that the structure's symmetry forbids. Where it makes a site's atoms differ, the largest is given. An NQR line leaves out the hyperfine field of that order, which would split it.", "The remaining notes are on the crystal's structure and ground state.", "r²SCAN puts the magnetic metals Cr, Fe and Co too low in energy beside many of their compounds, so one that has been made can seem unstable, most of all where that element is among its competing phases.", "r²SCAN can give a metal moments that are too large, or that the real one lacks, and can choose the wrong order."], "caution": "Some of these results are doubtful; see the notes after them.", "values": {"sites": {"Ti1": {"Vzz_1e21_V_per_m2": 1.14, "asymmetry": 0.97, "isotope": "49Ti", "quadrupole_coupling_size_MHz": 6.78, "highest_NQR_line_MHz": 1.31}, "Ti2": {"Vzz_1e21_V_per_m2": -1.11, "asymmetry": 0.31, "isotope": "49Ti", "quadrupole_coupling_size_MHz": 6.61, "highest_NQR_line_MHz": 1.4}, "Ti3": {"Vzz_1e21_V_per_m2": -1.35, "asymmetry": 0.43, "isotope": "49Ti", "quadrupole_coupling_size_MHz": 8.04, "highest_NQR_line_MHz": 1.69}, "Ti4": {"Vzz_1e21_V_per_m2": 0.83, "asymmetry": 0.06, "isotope": "49Ti", "quadrupole_coupling_size_MHz": 4.95, "highest_NQR_line_MHz": 1.06}, "V": {"Vzz_1e21_V_per_m2": 1.39, "asymmetry": 0.27, "Vzz_axis": "towards a neighbouring Ti", "isotope": "51V", "quadrupole_coupling_size_MHz": 1.74, "highest_NQR_line_MHz": 0.37}, "Co": {"Vzz_1e21_V_per_m2": -1.33, "asymmetry": 0.52, "isotope": "59Co", "quadrupole_coupling_size_MHz": 13.5, "highest_NQR_line_MHz": 2.81}}}, "structure": {"cell": {"a": 14.872, "b": 4.46, "c": 5.291, "beta": 90.96}, "sites": [["Ti", "4i", 0.0837, 0, 0.4142], ["Ti", "4i", 0.1705, 0, 0.9021], ["Ti", "4i", 0.3526, 0, 0.7906], ["Ti", "4i", 0.4549, 0, 0.2663], ["V", "4i", 0.2694, 0, 0.3498], ["Co", "2a", 0, 0, 0]], "relaxed_in": "r²SCAN", "starting_structure": "a calculated one from the Alexandria database"}, "ground_state": {"method": "r²SCAN", "program": "dft", "energy_above_hull_meV_per_atom": 41, "magnetic_order": "antiferromagnetic"}, "notes_on_the_results": {"notes": ["By Löwdin's projections, V's d orbitals hold 3.94 electrons, and dxy + dx²−y² − (dxz + dyz)/2 − dz² is +0.06, with z along the axis of Vzz. These counts move charge from anions to cations, so they compare only between sites with like neighbours, and to about 0.03 electron. A positive imbalance makes Vzz more positive, but uneven p orbitals, which aren't counted, often outweigh it.", "At Ti1, Ti2, Ti3, Ti4 and Co, a coarser mesh of k-points may change the gradient by up to a quarter, or by 0.04 × 10²¹ V/m² where it is small.", "Where the asymmetry is near 1, Vzz's sign and axis say little."]}, "run_times": {"this_property": ["r²SCAN single point with electric field gradients, 2 runs (22 atoms, spin-polarised): 1.8 min (288 k-points) and 2.3 min (576 k-points) on 16 vCPUs (AMD EPYC).", "r²SCAN single point (22 atoms, 288 k-points, spin-polarised): 2.1 min on 16 vCPUs (AMD EPYC).", "Together these used 1.7 vCPU-hours."]}}